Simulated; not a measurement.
{"formula": "PrB2O4Cl", "space_group": "P-1", "property": "infrared spectrum", "method": {"name": "r²SCAN, from the harmonic vibrations at Γ and the Born charges", "program": "our DFT code", "known_error": "In our tests of r²SCAN on 200 measured infrared and Raman lines of 41 crystals, half of the frequencies were within 1.6% and nine in ten within 7%, soft ones worst, but no intensity was compared with a measurement; none of those tests used our PAW files with 4f in the core."}, "notes": ["By symmetry, the optical modes are 24Ag, seen in Raman spectra alone; and 21Au, seen in infrared spectra alone.", "Only a few kinds of bond are examined in naming a mode's motion, so it may also stretch others.", "The lines are at their harmonic, transverse frequencies. Stability away from Γ wasn't calculated. Intensities are areas, averaged over directions and for a mole of the formula as it's written. A relative one has the largest as 100, and is null where symmetry forbids the line. Only the main shares of the kinetic energy are given.", "The remaining notes are on the crystal's structure and ground state.", "Pr is calculated as trivalent, with its 4f electrons held in the core, so their moment and levels are left out. Its PAW file is pslibrary's, regenerated with an added f projector that was set by agreement with VASP.", "Pr's filled 4f level can really lie above the anions' bands, and narrow the gap greatly.", "The gap in r²SCAN is usually too narrow, unless a real 4f level lies inside it."], "caution": "Some of these results are doubtful; see the notes after them.", "values": {"infrared_active_lines": 21, "strongest_line_cm-1": 1394, "its_intensity_km_per_mol": 2233, "total_intensity_km_per_mol": 7105, "highest_polar_longitudinal_frequency_cm-1": 1574, "lines": [{"frequency_cm-1": 69, "symmetry": "Ag", "relative_intensity": null, "raman_active": true, "kinetic_energy": "Pr 76%, O 17%"}, {"frequency_cm-1": 85, "symmetry": "Ag", "relative_intensity": null, "raman_active": true, "kinetic_energy": "Pr 78%"}, {"frequency_cm-1": 87, "symmetry": "Au", "relative_intensity": 2, "raman_active": false, "kinetic_energy": "Cl 80%"}, {"frequency_cm-1": 122, "symmetry": "Ag", "relative_intensity": null, "raman_active": true, "kinetic_energy": "Pr 47%, O 37%"}, {"frequency_cm-1": 130, "symmetry": "Ag", "relative_intensity": null, "raman_active": true, "kinetic_energy": "Cl 95%"}, {"frequency_cm-1": 135, "symmetry": "Au", "relative_intensity": 2, "raman_active": false, "kinetic_energy": "Cl 57%, O 24%"}, {"frequency_cm-1": 141, "symmetry": "Au", "relative_intensity": 4, "raman_active": false, "kinetic_energy": "O 33%, Pr 30%, Cl 25%"}, {"frequency_cm-1": 152, "symmetry": "Au", "relative_intensity": 9, "raman_active": false, "kinetic_energy": "O 47%, Pr 35%"}, {"frequency_cm-1": 161, "symmetry": "Ag", "relative_intensity": null, "raman_active": true, "kinetic_energy": "O 47%, Pr 29%"}, {"frequency_cm-1": 172, "symmetry": "Ag", "relative_intensity": null, "raman_active": true, "kinetic_energy": "O 49%, Cl 29%"}, {"frequency_cm-1": 179, "symmetry": "Ag", "relative_intensity": null, "raman_active": true, "kinetic_energy": "Cl 43%, O 38%"}, {"frequency_cm-1": 184, "symmetry": "Au", "relative_intensity": 1, "raman_active": false, "kinetic_energy": "O 89%"}, {"frequency_cm-1": 195, "symmetry": "Ag", "relative_intensity": null, "raman_active": true, "kinetic_energy": "O 44%, Cl 29%"}, {"frequency_cm-1": 199, "symmetry": "Au", "relative_intensity": 6, "raman_active": false, "kinetic_energy": "O 46%, Cl 43%"}, {"frequency_cm-1": 208, "symmetry": "Au", "relative_intensity": 12, "raman_active": false, "kinetic_energy": "O 39%, Pr 36%, Cl 16%"}, {"frequency_cm-1": 209, "symmetry": "Ag", "relative_intensity": null, "raman_active": true, "kinetic_energy": "O 46%, Pr 24%, Cl 20%"}, {"frequency_cm-1": 222, "symmetry": "Ag", "relative_intensity": null, "raman_active": true, "kinetic_energy": "O 51%, Cl 37%"}, {"frequency_cm-1": 233, "symmetry": "Ag", "relative_intensity": null, "raman_active": true, "kinetic_energy": "O 84%"}, {"frequency_cm-1": 236, "symmetry": "Au", "relative_intensity": 1, "raman_active": false, "kinetic_energy": "O 71%, Cl 19%"}, {"frequency_cm-1": 312, "symmetry": "Ag", "relative_intensity": null, "raman_active": true, "kinetic_energy": "O 83%"}, {"frequency_cm-1": 340, "symmetry": "Au", "relative_intensity": 3, "raman_active": false, "kinetic_energy": "O 90%"}, {"frequency_cm-1": 350, "symmetry": "Au", "relative_intensity": 2, "raman_active": false, "kinetic_energy": "O 78%"}, {"frequency_cm-1": 362, "symmetry": "Ag", "relative_intensity": null, "raman_active": true, "kinetic_energy": "O 92%"}, {"frequency_cm-1": 409, "symmetry": "Ag", "relative_intensity": null, "raman_active": true, "kinetic_energy": "O 94%"}, {"frequency_cm-1": 412, "symmetry": "Au", "relative_intensity": 2, "raman_active": false, "kinetic_energy": "O 94%"}, {"frequency_cm-1": 621, "symmetry": "Ag", "relative_intensity": null, "raman_active": true, "kinetic_energy": "B 83%, O 16%"}, {"frequency_cm-1": 631, "symmetry": "Au", "relative_intensity": 9, "raman_active": false, "kinetic_energy": "B 73%, O 27%"}, {"frequency_cm-1": 657, "symmetry": "Au", "relative_intensity": 9, "raman_active": false, "kinetic_energy": "O 65%, B 35%"}, {"frequency_cm-1": 659, "symmetry": "Au", "relative_intensity": 13, "raman_active": false, "kinetic_energy": "B 68%, O 32%"}, {"frequency_cm-1": 665, "symmetry": "Ag", "relative_intensity": null, "raman_active": true, "kinetic_energy": "O 71%, B 29%"}, {"frequency_cm-1": 697, "symmetry": "Ag", "relative_intensity": null, "raman_active": true, "kinetic_energy": "O 62%, B 38%"}, {"frequency_cm-1": 722, "symmetry": "Au", "relative_intensity": 4, "raman_active": false, "kinetic_energy": "O 81%, B 18%"}, {"frequency_cm-1": 725, "symmetry": "Ag", "relative_intensity": null, "raman_active": true, "kinetic_energy": "O 71%, B 29%"}, {"frequency_cm-1": 744, "symmetry": "Au", "relative_intensity": 4, "raman_active": false, "kinetic_energy": "O 85%"}, {"frequency_cm-1": 754, "symmetry": "Ag", "relative_intensity": null, "raman_active": true, "kinetic_energy": "O 66%, B 33%"}, {"frequency_cm-1": 1092, "symmetry": "Au", "relative_intensity": 3, "raman_active": false, "kinetic_energy": "O 97%", "motion": "stretches B–O"}, {"frequency_cm-1": 1092, "symmetry": "Ag", "relative_intensity": null, "raman_active": true, "kinetic_energy": "O 98%", "motion": "stretches B–O"}, {"frequency_cm-1": 1198, "symmetry": "Au", "relative_intensity": 86, "raman_active": false, "kinetic_energy": "B 53%, O 47%", "motion": "stretches B–O"}, {"frequency_cm-1": 1199, "symmetry": "Ag", "relative_intensity": null, "raman_active": true, "kinetic_energy": "B 53%, O 47%", "motion": "stretches B–O"}, {"frequency_cm-1": 1222, "symmetry": "Au", "relative_intensity": 4, "raman_active": false, "kinetic_energy": "B 88%", "motion": "stretches B–O"}, {"frequency_cm-1": 1227, "symmetry": "Ag", "relative_intensity": null, "raman_active": true, "kinetic_energy": "B 87%", "motion": "stretches B–O"}, {"frequency_cm-1": 1390, "symmetry": "Ag", "relative_intensity": null, "raman_active": true, "kinetic_energy": "B 71%, O 29%", "motion": "stretches B–O"}, {"frequency_cm-1": 1394, "symmetry": "Au", "relative_intensity": 100, "raman_active": false, "kinetic_energy": "B 72%, O 28%", "motion": "stretches B–O"}, {"frequency_cm-1": 1464, "symmetry": "Au", "relative_intensity": 42, "raman_active": false, "kinetic_energy": "B 71%, O 29%", "motion": "stretches B–O"}, {"frequency_cm-1": 1474, "symmetry": "Ag", "relative_intensity": null, "raman_active": true, "kinetic_energy": "B 70%, O 30%", "motion": "stretches B–O"}]}, "structure": {"cell": {"a": 4.218, "b": 6.573, "c": 8.125, "alpha": 82.1, "beta": 89.05, "gamma": 72.12}, "sites": [["Pr", "2i", 0.2118, 0.0321, 0.2215], ["B", "2i", 0.1692, 0.3489, 0.8533], ["B", "2i", 0.4339, 0.4376, 0.1934], ["O", "2i", 0.0956, 0.464, 0.176], ["O", "2i", 0.163, 0.1525, 0.9206], ["O", "2i", 0.3681, 0.7639, 0.7915], ["O", "2i", 0.4823, 0.3726, 0.8175], ["Cl", "2i", 0.1463, 0.2019, 0.5424]], "relaxed_in": "r²SCAN", "starting_structure": "a measured one from the Crystallography Open Database"}, "ground_state": {"method": "r²SCAN", "program": "our DFT code", "energy_above_hull_meV_per_atom": 0, "magnetic_order_without_4f_moments": "none"}, "notes_on_the_results": {"notes": ["The second strongest line, at 1198 cm⁻¹, is 86% as strong as the strongest, so a small error could make them change places.", "The Born charges, as means over directions and each element's atoms, are 4.06 for Pr, 2.39 for B, −1.90 for O and −1.23 for Cl. A line's dipole needn't follow from the mean Born charges, since their principal values run from 0.91 to 3.30 for B, from −3.05 to −0.77 for O and from −1.69 to −0.83 for Cl."]}, "run_times": {"this_property": ["Our DFT code, r²SCAN DFPT Γ-point phonons, permittivity and Born charges with their ground state (16 atoms, 48 k-points): 6.6 min on 16 vCPUs (Intel Xeon)."]}}